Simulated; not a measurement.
{"formula": "BeAl2O4", "space_group": "Pnma", "property": "the volume at which its energy is least, and the bulk modulus", "method": {"name": "AFQMC on the volume, starting from the crystal as relaxed in r²SCAN", "program": "Our DFT code; VASP 6.6.1", "by_quantity": ["bulk modulus: AFQMC, under hydrostatic pressure; in a supercell of 28 atoms, carried to the infinite crystal by the RPA", "volume: AFQMC; in a supercell of 28 atoms, carried to the infinite crystal by the RPA"], "in_general": "Auxiliary-field quantum Monte Carlo (AFQMC), without a constraint, in a supercell of up to 168 electrons, carried to the infinite crystal by Hartree–Fock and the random-phase approximation (RPA). It takes three volumes, without vibrations. For twelve simple crystals its volumes lay 0.9% above the measurements in Goldzak et al. (2022) on average, and r²SCAN's 1.2%. Its bulk moduli missed by 2% (at most 8%), and r²SCAN's by 3%. Our DFT code does the random walk, with harder atomic datasets than a ground state's, at their own cutoff. VASP gives Hartree–Fock and the RPA. Our own scripts choose the supercells, extrapolate in the basis and the k-mesh, and add the parts.", "caveats": ["Our DFT code calculated the energy by auxiliary-field quantum Monte Carlo (AFQMC) at 7.35, 8.13 and 8.98 Å³ per atom, in a supercell of 28 atoms at one k-point, with a basis made from PBEsol's orbitals. VASP carried it to the infinite crystal by the random-phase approximation (RPA) on Hartree–Fock orbitals. The cell's shape changes as it does under a slight pressure in r²SCAN. At each volume, r²SCAN relaxed the atoms.", "The errors are judged from the walk's noise, and from our tests on other crystals against measurements and in larger supercells.", "Correlation in the outer cores of Al and As is left out here, and in tests with the RPA that omission enlarged three compounds' volumes by 0.7 to 2.5%."]}, "notes": ["Our DFT code calculated the energy by auxiliary-field quantum Monte Carlo (AFQMC) at 7.35, 8.13 and 8.98 Å³ per atom, in a supercell of 28 atoms at one k-point, with a basis made from PBEsol's orbitals. VASP carried it to the infinite crystal by the random-phase approximation (RPA) on Hartree–Fock orbitals. The cell's shape changes as it does under a slight pressure in r²SCAN. At each volume, r²SCAN relaxed the atoms.", "The errors are judged from the walk's noise, and from our tests on other crystals against measurements and in larger supercells. The curve's shape is r²SCAN's: the volume takes only its slope from AFQMC, and the bulk modulus its curvature too."], "values": {"volume_by_AFQMC_in_Å³_per_atom": 8.2, "correction_by_AFQMC_to_the_volume_in_%": 0.9, "bulk_modulus_by_AFQMC_in_GPa": 230}, "structure": {"cell": {"a": 9.403, "b": 5.473, "c": 4.422}, "sites": [["Be", "4c", 0.0925, 0.25, 0.4328], ["Al", "4a", 0, 0, 0], ["Al", "4c", 0.2726, 0.25, 0.9949], ["O", "4c", 0.0903, 0.25, 0.7868], ["O", "4c", 0.4333, 0.25, 0.241], ["O", "8d", 0.1632, 0.0157, 0.2568]], "relaxed_in": "r²SCAN", "starting_structure": "a measured one from the Crystallography Open Database"}, "notes_on_the_results": {"notes": ["Volume by AFQMC: 8.20 ± 0.09 Å³ per atom, with the atoms at rest, which is 0.9% larger than r²SCAN's 8.13. The difference is no more than the error, so it doesn't settle which volume is the larger.", "Bulk modulus by AFQMC: 230 ± 15 GPa, at that volume. On the same path r²SCAN gives 235 GPa, at its own volume.", "From the smallest volume to the largest, AFQMC's energy changes by −28 meV per atom, and r²SCAN's by −8. Of AFQMC's, Hartree–Fock gives 37, the RPA's correlation −12 and the walk −53.", "Found in the same way, and set against r²SCAN's, the volume with Hartree–Fock alone is about 2% smaller, and with the RPA on Hartree–Fock orbitals it is about 1% smaller."], "on_the_method": {"uncertainty_of_the_calculation": {"bulk modulus": "15 GPa", "volume": "0.09 Å³ per atom"}}}, "run_times": {"this_calculation": ["Our DFT code, PBEsol ground state (28 atoms, 18 k-points): 7 s on 4 vCPUs (Intel Xeon).", "Our DFT code, r²SCAN relaxation in a fixed cell, 6 runs (28 atoms, 180 k-points): from 22 s (4 steps) to 62 s (5 steps) on 16 vCPUs (Intel Xeon), summing to 3.9 min.", "Our DFT code, free-projection AFQMC energy with its PBEsol orbitals, 3 runs (28 atoms, 1 k-point, 128 correlated electrons, 416 orbitals): from 41 min (statistical error of 0.3 meV per atom) to 52 min (statistical error of 0.4 meV per atom) on 60 vCPUs (AMD EPYC), summing to 2.4 h."]}}